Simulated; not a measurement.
{"formula": "Nb2O5", "space_group": "P1", "property": "doping limits", "method": {"name": "r²SCAN supercells of the charged native defects, at one k-point, corrected for their size, and set against HSE06's band edges", "program": "VASP 6.6.1, with our DFT code for the band edges and the permittivity, and pydefect 0.10.1 for the correction", "known_error": "Where two crystals' limits differed by 0.75 eV or more, the one with the lower value had reached the higher measured carrier density in 26 of 26 p-type pairs, mostly against three oxides, and 36 of 47 n-type ones, and in wide gaps the limits can be too hopeful by 0.7 eV or more."}, "notes": ["A limit is the Fermi level at which the first of these native defects costs nothing, and says nothing of whether a dopant dissolves or is shallow.", "Aligned by the mean electrostatic potential, HSE06's valence-band top lies 0.64 eV below r²SCAN's, and its conduction-band bottom 0.26 eV above r²SCAN's, whose gap is 2.15 eV with the supercell's settings. HSE06 can make a gap this wide too narrow, and both limits too hopeful. In our tests the limits were up to 0.7 eV too hopeful in main-group oxides and nitrides, and the gaps fell shortest in salts, while those of titanates and a tantalate were about right. The chemical potentials are bounded by the crystal's competing phases, calculated in our DFT code with r²SCAN at 0 K, and by O₂ at 1000 K and 1 bar, with free energies from CODATA and the NIST-JANAF tables. Any lower form of its own formula is ignored.", "The remaining notes are on the crystal's structure and ground state.", "The gap in r²SCAN is typically 20 to 30% too narrow, by our tests."], "caution": "Some of these results are doubtful; see the notes after them.", "values": {"host_band_gap_eV": 3.05, "p_type_limit_above_valence_band_eV": 1.51, "n_type_limit_below_conduction_band_eV": null, "growth_for_these_limits": "the best for each doping"}, "structure": {"cell": {"a": 3.809, "b": 14.487, "c": 15.202, "alpha": 104.89, "beta": 97.24, "gamma": 97.51}, "sites": [["Nb", "1a", 0, 0, 0], ["Nb", "1a", 0.008, 0.8072, 0.262], ["Nb", "1a", 0.0754, 0.6235, 0.5349], ["Nb", "1a", 0.1689, 0.0757, 0.2613], ["Nb", "1a", 0.2097, 0.8895, 0.5351], ["Nb", "1a", 0.3432, 0.1587, 0.5313], ["Nb", "1a", 0.423, 0.1159, 0.7341], ["Nb", "1a", 0.5553, 0.3851, 0.7303], ["Nb", "1a", 0.6019, 0.1988, 0.0042], ["Nb", "1a", 0.688, 0.651, 0.7304], ["Nb", "1a", 0.7101, 0.4674, 0.0036], ["Nb", "1a", 0.768, 0.2745, 0.2655], ["Nb", "1a", 0.8255, 0.9214, 0.733], ["Nb", "1a", 0.8357, 0.7285, -0.0005], ["Nb", "1a", 0.928, 0.5461, 0.266], ["Nb", "1a", 0.9405, 0.3532, 0.5325], ["O", "1a", 0.0117, 0.481, 0.5476], ["O", "1a", 0.0267, 0.3696, 0.6881], ["O", "1a", 0.0755, 0.1592, 0.9925], ["O", "1a", 0.0913, 0.0523, 0.1314], ["O", "1a", 0.1092, 0.9524, 0.2643], ["O", "1a", 0.1387, 0.871, 0.4155], ["O", "1a", 0.1511, 0.7612, 0.5462], ["O", "1a", 0.1703, 0.6519, 0.6942], ["O", "1a", 0.2131, 0.4517, 0.9858], ["O", "1a", 0.2555, 0.2392, 0.2746], ["O", "1a", 0.2619, 0.1178, 0.4089], ["O", "1a", 0.3082, 0.0476, 0.5731], ["O", "1a", 0.3274, 0.9517, 0.7067], ["O", "1a", 0.3563, 0.7397, 0.9881], ["O", "1a", 0.4061, 0.5345, 0.2771], ["O", "1a", 0.4386, 0.3228, 0.5587], ["O", "1a", 0.4579, 0.227, 0.6925], ["O", "1a", 0.5049, 0.1567, 0.8565], ["O", "1a", 0.5127, 0.0353, 0.9908], ["O", "1a", 0.5456, 0.8228, 0.2799], ["O", "1a", 0.5936, 0.6226, 0.571], ["O", "1a", 0.614, 0.5133, 0.7192], ["O", "1a", 0.6228, 0.4037, 0.85], ["O", "1a", 0.6622, 0.3221, 1.0011], ["O", "1a", 0.677, 0.2222, 0.134], ["O", "1a", 0.6936, 0.1153, 0.273], ["O", "1a", 0.7388, 0.905, 0.5773], ["O", "1a", 0.7534, 0.7935, 0.7177], ["O", "1a", 0.7692, 0.695, 0.8523], ["O", "1a", 0.7851, 0.5934, 0.9846], ["O", "1a", 0.8139, 0.5069, 0.1333], ["O", "1a", 0.8325, 0.3995, 0.2702], ["O", "1a", 0.8555, 0.3051, 0.4093], ["O", "1a", 0.869, 0.1975, 0.5442], ["O", "1a", 0.8972, 0.0771, 0.7213], ["O", "1a", 0.9118, 0.9694, 0.8561], ["O", "1a", 0.9329, 0.8749, 0.9952], ["O", "1a", 0.9397, 0.7677, 0.1322], ["O", "1a", 0.9814, 0.6812, 0.2809], ["O", "1a", 0.9927, 0.5796, 0.4129]], "relaxed_in": "r²SCAN", "starting_structure": "a calculated one from the Materials Project"}, "ground_state": {"method": "r²SCAN", "program": "our DFT code", "energy_above_hull_meV_per_atom": 0, "magnetic_order": "none"}, "notes_on_the_results": {"notes": ["The limits are from vacancies of Nb and O; interstitial Nb and O; the antisites O on Nb and Nb on O. Of the sites of Nb and O, only three each were calculated. Net charges are in brackets, with any spin. With its electrons paired, each is taken at its usual charges, or, if it has none, at growing charges of both signs, up to one that is too great for it, and beyond 4 only as far as its ions' full charges lead. Unpaired electrons are tried where one of those states has a level for them. A listed state needn't be the defect's stable one anywhere in the gap, and at a high charge may include carriers that the host traps beside it. The supercell has 168 atoms, and its images lie 11.4 Å apart. There, at one mean-value k-point, away from Γ, VASP relaxed 87 defect structures with PBEsol, and then, with r²SCAN, each defect's best at each charge that it held. A relaxation stops, often at its first step in the second functional, once it is predicted to gain under 4 meV more in the first or 8 meV in the second, and that gain is counted. One that runs out of steps may have up to 50 meV left. The size correction (after Kumagai and Oba) uses a static permittivity of 25 to 42 by axis.", "p-type limit: 1.51 eV, counted from the valence-band top into the gap. With the Fermi level there, interstitial Nb (5+) costs nothing. This is in the growth that favours p-type doping most, with chemical potentials, counted from the elements at 0 K, of −7.35 eV for Nb and −1.10 eV for O, in equilibrium with O₂ gas at 1000 K and 1 bar.", "In that growth, with the Fermi level at the valence-band top, the formation energies, in the order in which the donors would pin it, are −7.54 eV for interstitial Nb (5+), −7.03 eV for Nb on O (7+), −5.13 eV for Nb on O (6+, spin 1/2), −1.38 eV for the O vacancy (2+), −2.23 eV for Nb on O (5+), 0.47 eV for Nb on O (4+, spin 1/2), 2.89 eV for Nb on O (3+), 5.08 eV for O on Nb (2+, spin 1/2), 6.73 eV for Nb on O (2+, spin 1/2), 7.71 eV for O on Nb (+, spin 1) and 9.49 eV for Nb on O (+). For a lower form of O on Nb (+, spin 1) and O on Nb (3+) there is only a rough estimate from PBEsol, by which each would pin the Fermi level later. Interstitial Nb (5+) has 7 O at 2.03 to 2.15 Å, and 4 O atoms have moved 0.7 to 0.8 Å towards it.", "n-type limit: not settled, since a calculation gave no energy for interstitial O (2−), which might pin first. The structures that did settle put it at −0.64 eV or more, counted from the conduction-band bottom into the gap. Only with the Fermi level at that value would the Nb vacancy (5−) cost nothing. This is with chemical potentials, counted from the elements at 0 K, of −2.54 eV for Nb and −3.02 eV for O, in equilibrium with solid Nb₁₂O₂₉ from the Materials Project.", "In that growth, with the Fermi level at the conduction-band bottom, the formation energies, in the order in which the acceptors would pin it, are 3.22 eV for the Nb vacancy (5−), 4.83 eV for the Nb vacancy (4−, spin 1/2), 7.03 eV for O on Nb (5−), 7.65 eV for O on Nb (4−, spin 1/2), 8.59 eV for O on Nb (3−), 9.08 eV for O on Nb (2−, spin 1/2), 5.33 eV for Nb on O (−) and 10.77 eV for O on Nb (−). Around the Nb vacancy (5−), its 4 nearest O (at first 1.79 to 2.02 Å away) move about 0.05 Å outwards.", "O on Nb (7−), O on Nb (6−), Nb on O (3−) and Nb on O (2−) are left out, since each doesn't hold that charge here, and gives electrons to the conduction band or to distant atoms. Whether a defect holds a charge was tested only in PBEsol or r²SCAN, so a state that is left out might be held with the Fermi level between r²SCAN's band edge and HSE06's. One of the runs for each of Nb on O (7+), O on Nb (3−) and O on Nb (5−) gave no usable energy, so a cheaper form may have been missed.", "Another form of this crystal is 4 meV per atom lower, so this one may be unstable to a distortion that this supercell can't hold."]}, "run_times": {"this_property": ["Our DFT code, r²SCAN single point, 2 runs (56 atoms): 33 s (16 k-points) and 87 s (56 k-points) on 16 vCPUs (Intel Xeon).", "Our DFT code, HSE06 single point with band energies (56 atoms, 10 k-points, bands at 3 k-points): 11 min on 32 vCPUs (Intel Xeon).", "Our DFT code, r²SCAN single point with band energies (56 atoms, 24 k-points, bands at 4 k-points): 13 s on 16 vCPUs (AMD EPYC).", "Our DFT code, r²SCAN DFPT Γ-point phonons, permittivity and Born charges with their ground state (56 atoms, 24 k-points, further k-points of its own for the field's response): 20 min on 16 vCPUs (AMD EPYC).", "pydefect, finite-size charge corrections, 102 runs: 2 to 5 s each on 4 vCPUs, summing to 5.6 min.", "Its runs, timed or not, include those on the perfect crystal, and any on an element, but not those behind its hull of competing phases."]}}